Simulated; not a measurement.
{"material": "amorphous SiO₂/largely crystalline HfO₂ with an oxide layer of 50% Sc and 50% Y", "family": "dipole layers between amorphous silica and largely crystalline hafnia", "design": {"dopant": "Y", "codopant": "Sc", "share": 50}, "added_cations_1e14_per_cm2": {"Sc": 3.63, "Y": 3.63}, "method": "Learned potentials made this structure. NEP89 quenched the two films, and PET-MAD relaxed them, and then, with every mass set to 25 u, melted the middle of the stack at 5000 K, held it at 3200 K for 4.5 ps, cooled it to 1400 K in 9 ps and then to 100 K, and relaxed it. r²SCAN at 500 eV (PAW, Γ point, dipole correction) then relaxed it for up to 12 steps, towards 0.12 eV/Å. Atoms tagged 0 stayed where the potentials put them, and those tagged 2 moved as one body. The undoped stacks' and crystalline oxides' values were calculated beforehand in the DFT code, with the same PAW files. A threshold shift is the vacuum step of a blank, which is the same stack with a layer of HfO₂, less this stack's.", "check_against_measurements": "This method missed its check: for six elements, differences between mean shifts were 0.32 V off, where 0.25 was allowed and predicting no change gives 0.44. That supports a large change's direction, and not its size. The other quantities are unchecked. Measured with Sc alone, in other stacks: −0.05 V for a whole film of its oxide, with fixed charge taken out (Adachi et al., ECS Transactions 11(4), 157, 2007). Measured with Y alone, in other stacks: −0.14 V for 0.1 nm of its oxide, and −0.22 V for 0.7 nm (Zheng et al., IEEE Transactions on Electron Devices, 2022).", "limits": "There is no silicon channel, gate metal or fixed charge, and the layer was put at the interface by hand. The potentials have no explicit long-range electrostatics. PET-MAD's energies favour large dipoles more than r²SCAN's do, so it probably exaggerates differences between layers. The slab's free faces can set its gap. The melt's height is fixed by an assumed volume for each oxide, which the added thickness mostly repeats.", "note": "This is one small glass. Its step scatters from glass to glass by 0.6 to 1.2 V, depending on the layer, so only the mean of many is a prediction. A state's shares are as the DFT code divides it among the atoms, and another division would give other shares.", "zero_of_the_shifts": "The blank only adds HfO₂ to HfO₂, which should shift nothing, yet its vacuum step lies 0.26 ± 0.05 V from that of the stack with no layer, for an unknown cause. So the zero of these shifts is unsure by about that much, and those from the blank were mostly more negative than the measured ones.", "threshold_shift_of_all_cells_V": {"mean": -0.287, "standard_error": 0.081, "cells": 128, "mean_from_the_stack_with_no_layer": -0.023}, "r2SCAN": {"vacuum_step_hafnia_less_silica_eV": -2.19, "slab_gap_eV": 3.442, "highest_filled_state_shares": {"O": 0.95, "Si": 0.03, "Hf": 0.0, "Sc": 0.01, "Y": 0.02}, "lowest_empty_state_shares": {"O": 0.39, "Si": 0.0, "Hf": 0.48, "Sc": 0.1, "Y": 0.03}, "threshold_shift_V": 1.423, "largest_force_left_eV_per_angstrom": 0.467, "dopants": {"Sc": {"effective_coordination_number": 4.37, "oxygen_bond_angstrom": 2.059, "share_of_its_oxygens_on_Si": 0.61, "share_of_its_oxygens_on_Hf": 0.56}, "Y": {"effective_coordination_number": 5.0, "oxygen_bond_angstrom": 2.253, "share_of_its_oxygens_on_Si": 0.48, "share_of_its_oxygens_on_Hf": 0.67}}, "Si_O_Si_bridges": 38, "oxygens_on_one_Si": 20, "O_O_bonds": 0}, "structure_from_the_learned_potentials": {"cell_angstrom": [10.5, 10.5, 29.0], "elements": "O Si Si O O Si Si O O Si O O O O O O Si Si O O O O O Si O O O O O Si O O Si Si Si O O O O O Si O Si O O Si O Si O O O O O O Si Si Si O Si O Si O O O O O Si Si Si O O O O O Hf O O O O O Hf O Hf O Hf O O O O Hf O O O O O Hf O Hf Hf O Hf O O Hf Hf O O O O Hf O O Hf O O Hf Hf O Hf Hf O Hf Hf O O O Hf O O O O Hf O Hf O O Hf Hf O O O O O O O Sc O O O Y O O Y Y O O O Sc Sc Sc O Y O O", "tags": "10001001011011011111001100001111101001110010110010011001110010110010011122221221212122121122222112222121121211221221121211111121211221122211111111111111111111111111", "positions_angstrom": [[9.272, 5.695, 11.809], [0.858, 0.258, 6.598], [0.683, 7.931, 6.251], [0.767, 7.976, 7.881], [6.731, 6.484, 10.83], [5.648, 7.048, 6.505], [1.409, 3.101, 6.664], [6.051, 3.336, 17.8], [6.904, 7.275, 5.453], [1.917, 0.379, 13.883], [0.348, 8.435, 12.128], [8.52, 2.298, 8.126], [2.465, 10.084, 15.248], [5.017, 3.388, 11.452], [2.857, 6.079, 7.97], [2.324, 10.058, 12.555], [2.79, 6.308, 13.577], [5.015, 1.953, 10.731], [8.781, 7.893, 10.525], [2.023, 8.806, 10.144], [10.346, 3.455, 6.405], [1.143, 9.414, 5.717], [2.433, 1.919, 14.037], [9.598, 9.027, 11.256], [4.306, 6.373, 5.849], [8.108, 4.556, 6.904], [7.948, 8.412, 7.538], [8.141, 2.042, 5.653], [4.934, 0.978, 12.051], [7.628, 2.603, 9.498], [3.891, 2.628, 16.643], [1.786, 5.95, 10.399], [5.298, 3.358, 16.332], [8.178, 8.204, 5.917], [5.673, 7.727, 10.545], [1.36, 10.481, 8.121], [1.685, 6.778, 5.723], [3.715, 1.789, 9.737], [8.608, 9.721, 12.328], [2.781, 7.482, 12.459], [8.206, 0.493, 6.206], [6.148, 6.028, 7.653], [5.238, 6.33, 15.338], [6.993, 0.261, 7.301], [1.607, 3.098, 10.828], [1.928, 8.675, 11.771], [1.627, 2.932, 8.251], [8.802, 3.104, 6.73], [10.183, 9.77, 9.921], [5.395, 8.51, 7.234], [6.852, 3.969, 9.156], [8.546, 2.79, 10.855], [4.337, 6.942, 10.002], [9.749, 0.4, 6.721], [2.838, 5.842, 6.376], [2.617, 3.006, 9.565], [8.345, 6.375, 10.635], [6.279, 8.953, 9.527], [6.639, 9.308, 7.97], [1.596, 1.596, 6.03], [8.31, 2.874, 12.489], [2.412, 4.269, 6.091], [5.538, 8.556, 11.911], [6.429, 1.564, 9.926], [9.667, 7.594, 5.727], [8.064, 9.692, 5.212], [3.164, 5.882, 9.537], [0.899, 9.18, 8.972], [7.376, 5.182, 8.222], [8.573, 5.805, 9.13], [4.939, 5.017, 16.34], [3.581, 4.315, 9.501], [4.56, 6.534, 21.977], [4.23, 8.284, 23.788], [3.082, 10.034, 23.362], [7.039, 4.784, 23.742], [8.384, 4.547, 19.242], [9.483, 8.287, 23.785], [7.082, 10.038, 21.782], [0.28, 3.188, 18.316], [0.418, 1.285, 22.255], [8.414, 8.206, 19.996], [5.675, 4.784, 22.263], [9.098, 1.518, 15.736], [3.085, 3.034, 23.359], [1.787, 4.79, 23.738], [3.062, 4.564, 19.48], [7.088, 6.528, 21.78], [1.145, 1.724, 16.471], [7.263, 10.051, 19.559], [4.558, 3.034, 21.969], [4.556, 10.037, 21.977], [9.809, 6.538, 21.972], [1.785, 1.285, 23.728], [9.482, 4.79, 23.788], [2.068, 10.005, 19.62], [8.756, 9.838, 18.131], [8.338, 6.535, 23.365], [5.673, 1.287, 22.267], [9.48, 1.28, 23.783], [8.336, 3.036, 23.37], [5.925, 1.22, 20.122], [1.832, 3.038, 21.776], [9.967, 4.994, 17.972], [1.707, 3.023, 19.68], [7.088, 3.035, 21.784], [3.447, 9.696, 17.778], [9.808, 3.039, 21.98], [8.302, 1.505, 19.287], [9.848, 8.261, 18.562], [9.802, 10.035, 21.967], [7.041, 8.284, 23.734], [8.795, 10.466, 14.308], [1.832, 10.032, 21.775], [1.837, 6.534, 21.775], [6.987, 2.909, 19.632], [7.441, 6.392, 19.658], [4.227, 1.289, 23.788], [4.774, 8.272, 18.518], [3.084, 6.534, 23.363], [3.42, 6.703, 18.087], [2.899, 0.969, 16.821], [2.057, 6.505, 19.656], [0.892, 9.67, 17.96], [0.608, 4.979, 20.064], [6.272, 9.483, 17.81], [0.423, 4.789, 22.261], [4.752, 7.725, 16.044], [1.789, 8.287, 23.732], [1.986, 6.801, 14.87], [0.676, 8.25, 20.124], [8.336, 10.034, 23.364], [7.038, 1.289, 23.743], [0.058, 2.594, 15.012], [0.659, 1.162, 20.137], [4.229, 4.78, 23.782], [0.422, 8.288, 22.257], [5.67, 8.286, 22.263], [8.73, 6.675, 17.958], [9.856, 4.392, 15.936], [5.93, 4.78, 20.139], [7.377, 4.083, 13.01], [8.895, 8.878, 15.508], [3.198, 8.339, 19.947], [9.792, 3.358, 13.219], [6.372, 10.212, 12.499], [6.024, 6.621, 18.306], [4.366, 5.908, 14.004], [5.742, 2.974, 14.884], [4.177, 3.231, 13.313], [7.843, 1.457, 13.087], [6.76, 9.914, 14.479], [2.33, 8.077, 16.459], [8.562, 5.393, 14.006], [5.888, 8.452, 20.174], [6.833, 6.553, 15.06], [2.238, 4.865, 13.058], [6.978, 8.619, 15.955], [4.734, 5.066, 18.477], [0.836, 4.707, 11.535], [0.28, 0.597, 13.972], [9.985, 1.093, 17.934], [2.746, 1.413, 18.849], [0.801, 6.681, 17.954]]}, "structure_after_r2SCAN": {"cell_angstrom": [10.5, 10.5, 29.0], "elements": "O Si Si O O Si Si O O Si O O O O O O Si Si O O O O O Si O O O O O Si O O Si Si Si O O O O O Si O Si O O Si O Si O O O O O O Si Si Si O Si O Si O O O O O Si Si Si O O O O O Hf O O O O O Hf O Hf O Hf O O O O Hf O O O O O Hf O Hf Hf O Hf O O Hf Hf O O O O Hf O O Hf O O Hf Hf O Hf Hf O Hf Hf O O O Hf O O O O Hf O Hf O O Hf Hf O O O O O O O Sc O O O Y O O Y Y O O O Sc Sc Sc O Y O O", "tags": "10001001011011011111001100001111101001110010110010011001110010110010011122221221212122121122222112222121121211221221121211111121211221122211111111111111111111111111", "positions_angstrom": [[9.302, 5.669, 11.75], [0.858, 0.258, 6.598], [0.683, 7.931, 6.251], [0.767, 7.976, 7.881], [6.816, 6.523, 10.793], [5.648, 7.048, 6.505], [1.409, 3.101, 6.664], [6.174, 3.049, 17.181], [6.904, 7.275, 5.453], [1.847, 0.389, 13.666], [0.34, 8.501, 12.098], [8.52, 2.298, 8.126], [2.502, 10.129, 14.971], [5.136, 3.278, 11.291], [2.857, 6.079, 7.97], [2.332, 10.14, 12.331], [2.655, 6.296, 13.364], [5.088, 1.858, 10.549], [8.971, 7.828, 10.341], [2.032, 8.741, 10.064], [10.346, 3.455, 6.405], [1.143, 9.414, 5.717], [2.184, 1.985, 13.868], [9.601, 9.015, 11.163], [4.306, 6.373, 5.849], [8.108, 4.556, 6.904], [7.948, 8.412, 7.538], [8.141, 2.042, 5.653], [4.831, 0.843, 11.786], [7.651, 2.616, 9.472], [3.72, 2.956, 16.718], [1.795, 5.808, 10.342], [5.151, 3.243, 15.924], [8.178, 8.204, 5.917], [5.681, 7.696, 10.53], [1.36, 10.481, 8.121], [1.685, 6.778, 5.723], [3.864, 1.765, 9.455], [8.492, 9.613, 12.155], [2.756, 7.507, 12.31], [8.206, 0.493, 6.206], [6.148, 6.028, 7.653], [5.176, 6.316, 14.978], [6.993, 0.261, 7.301], [1.952, 2.989, 10.886], [1.908, 8.709, 11.674], [1.627, 2.932, 8.251], [8.802, 3.104, 6.73], [10.214, 9.848, 9.909], [5.395, 8.51, 7.234], [6.852, 3.969, 9.156], [8.578, 2.886, 10.793], [4.367, 6.878, 9.995], [9.749, 0.4, 6.721], [2.838, 5.842, 6.376], [2.75, 2.962, 9.459], [8.416, 6.365, 10.564], [6.288, 8.949, 9.54], [6.639, 9.308, 7.97], [1.596, 1.596, 6.03], [8.355, 2.852, 12.426], [2.412, 4.269, 6.091], [5.498, 8.477, 11.911], [6.549, 1.477, 9.865], [9.667, 7.594, 5.727], [8.064, 9.692, 5.212], [3.194, 5.836, 9.506], [0.899, 9.18, 8.972], [7.376, 5.182, 8.222], [8.621, 5.741, 9.089], [5.052, 4.908, 15.855], [3.676, 4.293, 9.403], [4.237, 6.377, 21.467], [3.907, 8.126, 23.278], [2.759, 9.877, 22.852], [6.716, 4.627, 23.232], [8.105, 4.434, 18.87], [9.16, 8.13, 23.275], [6.759, 9.88, 21.272], [-0.045, 3.036, 17.879], [0.095, 1.127, 21.746], [8.114, 8.068, 19.487], [5.352, 4.626, 21.753], [9.079, 1.478, 15.449], [2.762, 2.877, 22.85], [1.464, 4.632, 23.228], [2.728, 4.473, 19.064], [6.765, 6.371, 21.27], [1.136, 1.604, 16.263], [6.967, 9.93, 19.093], [4.235, 2.877, 21.459], [4.233, 9.88, 21.467], [9.486, 6.381, 21.462], [1.462, 1.127, 23.218], [9.16, 4.632, 23.278], [1.803, 9.865, 19.141], [8.399, 9.688, 17.568], [8.015, 6.377, 22.855], [5.35, 1.129, 21.757], [9.158, 1.123, 23.274], [8.013, 2.878, 22.86], [5.633, 1.088, 19.604], [1.509, 2.881, 21.266], [9.702, 4.881, 17.626], [1.437, 2.886, 19.194], [6.765, 2.878, 21.274], [3.194, 9.665, 17.433], [9.485, 2.881, 21.47], [8.088, 1.29, 18.963], [9.527, 8.12, 18.052], [9.479, 9.877, 21.457], [6.718, 8.127, 23.224], [8.763, 10.384, 14.092], [1.509, 9.874, 21.265], [1.514, 6.377, 21.265], [6.766, 2.75, 19.122], [7.106, 6.249, 19.168], [3.904, 1.132, 23.278], [4.493, 8.111, 18.032], [2.762, 6.376, 22.853], [3.11, 6.545, 17.567], [2.94, 1.056, 16.529], [1.758, 6.391, 19.158], [0.597, 9.496, 17.504], [0.284, 4.849, 19.564], [5.934, 9.412, 17.402], [0.1, 4.631, 21.751], [4.62, 7.658, 15.713], [1.466, 8.129, 23.222], [1.746, 6.754, 14.592], [0.355, 8.124, 19.639], [8.013, 9.876, 22.854], [6.716, 1.131, 23.233], [0.087, 2.563, 14.78], [0.399, 1.004, 19.623], [3.906, 4.623, 23.273], [0.099, 8.131, 21.747], [5.348, 8.128, 21.754], [8.396, 6.518, 17.456], [9.792, 4.37, 15.575], [5.581, 4.554, 19.601], [7.499, 4.015, 13.148], [8.902, 8.688, 15.171], [2.89, 8.161, 19.454], [9.931, 3.21, 12.953], [6.313, 10.193, 12.329], [5.685, 6.431, 17.856], [4.23, 5.884, 13.708], [5.108, 2.52, 14.526], [3.8, 3.242, 12.852], [7.852, 1.401, 12.884], [6.743, 9.916, 14.326], [2.024, 8.142, 16.081], [8.604, 5.539, 13.925], [5.596, 8.266, 19.689], [6.754, 6.625, 14.707], [2.079, 4.851, 12.883], [6.938, 8.574, 15.718], [4.343, 4.854, 17.945], [0.77, 4.52, 11.366], [0.224, 0.469, 13.766], [9.74, 0.93, 17.541], [2.603, 1.312, 18.54], [0.485, 6.571, 17.509]]}, "run_times": ["melt and quench of 2 cells with the learned potential PET-MAD, 64 runs (164 atoms): 2,066 to 5,312 s each on 4 vCPUs (AMD EPYC, Intel Xeon).", "r²SCAN relaxation, 128 runs (164 atoms): 88 to 698 s each on 16 vCPUs (AMD EPYC, Intel Xeon).", "HSE06 single point, 4 runs (164 atoms): 453 to 908 s each on 16 vCPUs (AMD EPYC, Intel Xeon)."]}